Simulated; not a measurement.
{"formula": "VF4", "space_group": "Cmmm", "property": "magnetic ground state among collinear orders", "method": {"name": "r²SCAN+U+rVV10 (U = 1 eV on V)", "program": "dft", "known_error": "On oxides and halides with a U in our tests, it told rightly whether a magnet has a net moment or is an antiferromagnet in 158 of 184, missed measured ordered moments by 0.3 μB on average, and gave an order to 10 of 11 that really have none. Its competing phases and elements may have used any of our builds. Put on one zero, their energies agreed within 0.13 meV per atom in nine of ten, but about one magnetic run in fifty ended in another state."}, "notes": ["The moments are spins alone, and a site's is that within a sphere whose radius is about 0.4 of its atom's shortest bond.", "A label such as F2 counts that element's sites, in the structure's order.", "In our tests on five chlorides and bromides, the gap in r²SCAN with a U was up to 1.5 eV too narrow. We have tested no fluoride, whose gap may be several eV too narrow.", "A U can give moments to a compound with one d electron that really has none, as it does the metal SrVO₃, and VO₂, whose ions really pair."], "caution": "Some of these results are doubtful; see the notes after them.", "structure": {"cell": {"a": 5.751, "b": 7.081, "c": 3.019}, "sites": [["V", "2a", 0, 0, 0], ["F", "4h", 0.2111, 0, 0.5], ["F", "4i", 0, 0.2449, 0]], "relaxed_in": "r²SCAN+U+rVV10 (U = 1 eV on V)", "starting_structure": "a calculated one from the Materials Project"}, "values": {"magnetic_order": "ferromagnetic", "kind_of_order_is_decided_in_this_method": false, "net_moment_μB_per_formula_unit": 1.0, "magnetisation_T": 0.19, "site_moments_μB": {"V": 0.77, "F2": -0.04}, "list_of_orders": [{"order": "parallel spins", "energy_meV_per_magnetic_atom": 0}, {"order": "spins opposed in none of the V–V pairs at 3.02 Å and half at 4.56 Å", "energy_meV_per_magnetic_atom": 0.0}, {"order": "spins opposed in none of the V–V pairs at 3.02 Å and all at 4.56 Å", "energy_meV_per_magnetic_atom": 0.0}, {"order": "spins opposed in half of the V–V pairs at 3.02 Å and half at 4.56 Å", "energy_meV_per_magnetic_atom": 4.9}, {"order": "spins opposed in all of the V–V pairs at 3.02 Å and all at 4.56 Å", "energy_meV_per_magnetic_atom": 10.7}]}, "ground_state": {"method": "r²SCAN+U+rVV10", "program": "dft", "energy_above_hull_meV_per_atom": 52}, "notes_on_the_results": {"notes": ["By their coarse meshes of k-points, the list's energies can be several meV off.", "The crystal lies 52 meV per atom above another structure of this formula, a measured one (COD 1539645) in space group P2_1/c.", "The magnetic order is undecided, since the lowest states are too close to rank with confidence. One of them has opposed spins and no net moment, and the values are for another.", "This is the lowest state found from eight collinear starts. The list's distances and energies, per V, are from rougher runs with fewer k-points, on the structure relaxed from parallel spins. With the full k-points, and relaxed only where that promised a gain, the best other state lies within 0.1 meV per V of it. In the rougher runs, an opposed order at 0.0 meV per V has a gap in r²SCAN+U+rVV10 that is 0.08 eV wider than parallel spins'. The list leaves out further states, from +10.7 up.", "The electrons with a U may settle in several states, and this is the lowest that a search found in this cell."]}}